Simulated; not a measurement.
{"formula": "KAgSiAs2", "space_group": "Cmme", "property": "effective masses", "method": {"name": "r²SCAN+rVV10 without spin–orbit coupling or phonons, as the bare bands' conductivity masses, averaged over each edge's carriers at 300 K", "program": "The DFT code and BoltzTraP2 26.3.1", "known_error": "In our tests against HSE06 with spin–orbit coupling, r²SCAN's mean masses were 8% off for the electrons of 12 semiconductors and 13% off for the holes of nine, which were mostly too light."}, "notes": ["A carrier's mass is the harmonic mean over directions.", "The distance to the next band is the least at one k-point, among the states within 0.1 eV of the edge.", "Coordinates of k are in the reciprocal axes of the conventional cell."], "caution": "The crystal's structure or ground state is in some doubt; see the notes after the results.", "values": {"electron_mass_mₑ": 0.52, "electron_masses_by_direction_mₑ": {"along a": 0.45, "along c": 0.53, "along b": 0.59}, "electron_density_of_states_mass_mₑ": 1.3, "effective_density_of_conduction_states_at_300_K_per_cm3": 3.9e+19, "conduction_bottom_at": "near k = (0.32, 1, 0.25)", "distance_to_the_next_conduction_band_eV": 1.11, "hole_mass_mₑ": 0.27, "hole_masses_by_direction_mₑ": {"along a": 0.1, "along b": 1.1, "along c": 1.5}, "hole_density_of_states_mass_mₑ": 0.53, "effective_density_of_valence_states_at_300_K_per_cm3": 9.6e+18, "valence_top_at": "Γ", "distance_to_the_next_valence_band_eV": 0.69}, "structure": {"cell": {"a": 6.025, "b": 13.253, "c": 6.741}, "sites": [["K", "4g", 0, 0.25, 0.2674], ["Ag", "4c", 0, 0, 0], ["Si", "4b", 0.25, 0, 0.5], ["As", "8m", 0, 0.0998, 0.6877]], "relaxed_in": "r²SCAN+rVV10", "starting_structure": "a calculated one from the Alexandria database"}, "ground_state": {"method": "r²SCAN+rVV10", "program": "dft", "energy_above_hull_meV_per_atom": 75, "magnetic_order": "none"}, "notes_on_the_results": {"notes": ["The remaining notes are on the crystal's structure and ground state.", "At its size, the gap in r²SCAN+rVV10 is typically 20 to 40% too narrow, by our tests, and can be under half the real one."]}, "run_times": {"this_property": ["r²SCAN+rVV10 single point with band energies, 6 runs (10 atoms, 96 k-points): from 8 s (bands at 42 k-points) to 23 s (bands at 320 k-points) on 16 vCPUs (Intel Xeon), summing to 88 s.", "r²SCAN+rVV10 single point with band energies (10 atoms, 96 k-points, bands at 1 k-point): 15 s on 4 vCPUs (Intel Xeon).", "BoltzTraP2, band interpolation and Boltzmann transport (10 atoms, 3 bands, 763 irreducible k-points): 15 s on 4 vCPUs (AMD EPYC).", "Together these used 25 vCPU-minutes."]}}